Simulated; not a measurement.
{"formula": "Sr2Mg6IrPt", "space_group": "Fm-3m", "property": "Bader charges", "method": {"name": "r²SCAN, with Bader's analysis of the density", "program": "our DFT code", "known_error": "In our tests on over 100 crystals, our DFT code's and VASP's mean charges of an element differed by 0.01 e in the median, and by about 0.3 e at most, in perchlorates, where our DFT code's match a calculation with all the electrons."}, "notes": ["A Bader charge is not an oxidation state: in a salt it's usually smaller, and in an alloy it also counts how the atoms share the space.", "Our own script averages the atoms' charges, and gives any maximum of the density on a bond between two like atoms of a non-metal or metalloid to those atoms.", "Electrons between the atoms, as in an electride, count as an atom's unless the density has a maximum there.", "The values leave out spin–orbit coupling."], "structure": {"cell": {"a": 10.154}, "sites": [["Sr", "8c", 0.25, 0.25, 0.25], ["Mg", "24e", 0.2489, 0, 0], ["Ir", "4a", 0, 0, 0], ["Pt", "4b", 0.5, 0.5, 0.5]], "relaxed_in": "r²SCAN", "starting_structure": "a calculated one from the Alexandria database"}, "values": {"mean_charges_e": {"Sr": 1.28, "Mg": 1.26, "Ir": -5.29, "Pt": -4.82}, "mean_basin_volumes_Å3": {"Sr": 24.4, "Mg": 11.4, "Ir": 74.4, "Pt": 70.2}}, "ground_state": {"method": "r²SCAN", "program": "our DFT code", "energy_above_hull_meV_per_atom": 70, "magnetic_order": "none"}, "run_times": {"this_property": ["Our DFT code, r²SCAN single point with Bader charges (10 atoms, 7×7×7 k-mesh): 11 s on 4 vCPUs (AMD EPYC)."]}}